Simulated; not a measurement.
{"formula": "Rb2LaBiSe4", "space_group": "P2/m", "property": "band gap", "method": {"name": "HSE06, without phonons or spin–orbit coupling, but for the values that name the coupling", "program": "dft", "known_error": "In our tests on 56 compounds of Tl, Pb or Bi, HSE06 without spin–orbit coupling missed the measured gap by 0.5 eV on average, and was usually too wide."}, "notes": ["The change that spin–orbit coupling makes to the gap is from HSE06 made self-consistent with it.", "In our tests on 16 gaps under 4 eV, HSE06 with the coupling was 0.2 eV narrower than measured on average, and it can be 1 eV narrower in an ionic crystal.", "Coordinates of k are in the reciprocal axes of the conventional cell."], "values": {"band_gap_eV": 2.37, "gap_type": "indirect", "valence_top_at": "zone-boundary point k = (0, 0.5, 0.5)", "conduction_bottom_at": "zone-boundary point k = (0, 0, 0.5)", "least_direct_gap_eV": 2.54, "least_direct_gap_at": "zone-boundary point k = (0.5, 0, 0)", "band_gap_with_spin_orbit_eV": 1.9, "least_direct_gap_with_spin_orbit_eV": 2.02}, "structure": {"cell": {"a": 7.557, "b": 4.369, "c": 8.3, "beta": 107.7}, "sites": [["Rb", "1a", 0, 0, 0], ["Rb", "1e", 0.5, 0.5, 0], ["La", "1f", 0, 0.5, 0.5], ["Bi", "1g", 0.5, 0, 0.5], ["Se", "2m", 0.2393, 0, 0.7057], ["Se", "2n", 0.269, 0.5, 0.295]], "relaxed_in": "r²SCAN+rVV10", "starting_structure": "a calculated one from the Alexandria database"}, "ground_state": {"method": "r²SCAN+rVV10", "program": "dft", "energy_above_hull_meV_per_atom": 3, "band_gap_eV": 2.08, "band_gap_with_spin_orbit_eV": 1.65, "magnetic_order": "none"}, "run_times": {"this_property": ["HSE06 single point with band energies, 2 runs (8 atoms): 7 s (18 k-points, bands at 2 k-points) and 20 s (48 k-points, bands at 4 k-points) on 16 vCPUs.", "HSE06+SOC single point with band energies (8 atoms, 18 k-points, bands at 2 k-points): 86 s on 16 vCPUs (Intel Xeon).", "Together these used 30 vCPU-minutes."]}}